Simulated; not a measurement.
{"formula": "Zr2Pd3Au2", "space_group": "C2/m", "property": "orbital make-up of the electronic states", "method": {"name": "r²SCAN, with Löwdin's projections of the states", "program": "our DFT code", "known_error": "In our tests on 61 crystals, our DFT code and VASP agreed within 0.05 eV on a centre and 1 point on a share nine times in ten, but another choice of orbitals often changes a share by 10 to 60% of itself, and typically moves a centre by 0.1 eV, or by 0.3 for an early metal's d and 0.7 for a metal's p."}, "notes": ["Our DFT code projects the states on free atoms' orbitals, made orthogonal by Löwdin's method, and our own script averages over energy, so counts and shares are approximate.", "A shell's centre is the mean energy of the middle 80% of its filled states, over all its element's atoms, and its marks are the means around their 10% and 90% points. Its count includes its share of the bonds, so a formally empty shell has one too.", "Energies are from the Fermi level, and states are counted down to −12 eV, or −17 for Zr 4d. A shell may have gaps between its marks, so its centre is a mean and needn't be a level. Weight in a distant band can pull a mark far out, and the centre too.", "Densities of states are of both spins, and are converged to about 5%, except beside narrow peaks and in dips. Those at the Fermi level are averaged over about 0.1 eV, so beside a steep edge they take in its tail.", "The rest of the states lies in shells that aren't named, such as most elements' outer s, or in no orbital, as between the atoms. Most metals' empty p shells aren't projected on, so their neighbours' counts and shares take in part of that weight.", "These states are calculated without spin–orbit coupling, which would split Au 5d."], "values": {"filled_shells": {"Zr 4d": {"electrons_per_atom": 3.0, "centre_eV": -3.11, "lower_mark_eV": -6.2, "upper_mark_eV": -0.6}, "Pd 4d": {"electrons_per_atom": 9.3, "centre_eV": -3.54, "lower_mark_eV": -5.3, "upper_mark_eV": -1.9}, "Au 5d": {"electrons_per_atom": 9.6, "centre_eV": -5.27, "lower_mark_eV": -6.5, "upper_mark_eV": -3.4}}, "states_at_the_fermi_level_per_eV_per_atom": 0.38, "mean_states_per_eV_per_atom_in_ranges_from_the_fermi_level": {"−1.5 to 0 eV": 0.39, "−0.3 to 0 eV": 0.32, "0 to 0.3 eV": 0.42, "0 to 1.5 eV": 0.61}, "shares_at_the_fermi_level_percent": {"Zr 4d": 47, "Pd 4d": 14, "Au 5d": 5, "the rest": 34}, "states_at_the_fermi_level_per_eV_per_atom_of_its_element": {"Zr 4d": 0.62, "Pd 4d": 0.12, "Au 5d": 0.068}}, "structure": {"cell": {"a": 9.261, "b": 3.914, "c": 6.659, "beta": 95.93}, "sites": [["Zr", "4i", 0.419, 0, 0.2596], ["Pd", "2a", 0, 0, 0], ["Pd", "4i", 0.2893, 0, 0.8622], ["Au", "4i", 0.1384, 0, 0.4252]], "relaxed_in": "r²SCAN", "starting_structure": "a calculated one from the Alexandria database"}, "ground_state": {"method": "r²SCAN", "program": "our DFT code", "energy_above_hull_meV_per_atom": 18, "magnetic_order": "none"}, "notes_on_the_results": {"notes": ["Within 1.5 eV of the Fermi level the density of states, per eV and atom and averaged over about 0.1 eV, is highest (0.90) at the upper end of that range. Within 1.5 eV of the Fermi level it is lowest (0.22) at −0.35 eV."]}, "run_times": {"this_property": ["Our DFT code, r²SCAN single point with density of states (7 atoms, 600 k-points, 3,240-point k-mesh for the density of states): 39 s on 16 vCPUs (AMD EPYC)."]}}